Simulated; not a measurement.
{"step": "acac* + HI* → Hacac* + I*", "abbreviations": {"Hacac": "acetylacetone (enol), C5H8O2", "acac": "acetylacetonate, C5H7O2"}, "face": "Ni(111)", "about": "Part of a network of reactions for the thermal atomic layer deposition of Ni on itself. The slab was cut from the crystal at rev-vdW-DF2's lattice (a = 3.497 Å), and is 6.1 Å thick, with its lowest 50% of atoms held. It's a magnet in rev-vdW-DF2, with up to 0.7 μB on an atom, and the learned potentials that proposed its structures take no spin. In rev-vdW-DF2's tests of this slab with Cl, CO and an adatom, a finer k-mesh than the energies' moved an energy of adsorption by up to 0.01 eV (0.8%), a wider cell (where the site was the same) by 0.007 eV (0.4%), and more held layers by 0.01 eV (0.6%), where the percentages are of those energies' mean size. r²SCAN+rVV10 makes the clean slab a stronger magnet than rev-vdW-DF2 does (0.81 μB an atom against 0.65), and can stand apart on it: counted from CH₄ and H₂, it puts a C atom 0.48 eV higher, against at most 0.13 on the pure metals without spin.", "method": "Plane-wave PAW DFT in our DFT code. rev-vdW-DF2 made the structures and vibrations, from starts that learned potentials proposed, and r²SCAN+rVV10, optB88-vdW and RPBE are single points on those structures. optB88-vdW is close kin to rev-vdW-DF2, so their agreement shows little, and RPBE has no dispersion, so it binds large fragments too weakly. A star marks what is adsorbed. Each fragment is alone in its cell on a clean face, where a film that grows is crowded and rough. Energies are electronic, with no zero-point energy unless they say so. The slab is Ni64, with its lowest 32 atoms held, in a cell of 0.85 nm² by 22.5 Å, with a dipole correction. Its k-mesh is 2×2 shifted for structures and 3×3 shifted for energies, which are extrapolated from a Gaussian smearing of 0.2 eV. Each energy had a search for lower electronic states. rev-vdW-DF2's also tested for a magnet, and the other methods have spin only where it found one. Wavenumbers are with the slab held still, so by the reduced mass the stretch of a bond to one of its atoms is too low, by up to about half where that atom is much the lighter. Reactants and products are each at their lowest found, and apart, from runs that aren't among those timed here. Atoms count as bonded within 1.22 times the sum of their covalent radii plus 0.1 Å, and hollows of different stacking aren't told apart.", "search": "The learned potential PET-MAD began 18 scans and 40 guesses with the bonds half made, and refined the lowest, which it also tried at 24 other places. Another learned potential climbed from 32 copies of the lowest tops. DFT tried 1 of the lowest paths, and a lower one may exist. Moves between sites and conformers are taken to be faster than the step. One calculator jumped between all these structures, which is the likely cause of any warning on its trajectory's energy.", "known_errors": ["Against 15 barriers of small molecules on Ru, Rh, Ir and NiAl, derived from measurements (three are those of functionals that match molecular beams, one of them RPBE), the mean absolute error was 0.41 eV (46% of the mean size) in rev-vdW-DF2, 0.50 (55%) in r²SCAN+rVV10, 0.35 (39%) in optB88-vdW and 0.16 (18%) in RPBE. On average rev-vdW-DF2 put the 7 from the gas 0.56 eV (77%) too low, the 5 splittings on the surface 0.29 eV (31%) too low and the 3 recombinations 0.28 eV (22%) too high. In rev-vdW-DF2, 29 differences between them of over 0.2 eV (0.87 on average) were 58% off, and 86% had the right sign. So rev-vdW-DF2 missed our pass mark (0.2 eV and 25%, with differences under 50% off and 85% right in sign). RPBE met it. Trends between faces are barely tested. No measured case had a halogen, a precursor or a large ligand, or was on Mo or a silicide.", "A random 162 steps were searched again on PET-MAD alone, about three times as hard and from another seed. In rev-vdW-DF2 its top was over 0.1 eV lower (about 14% of a typical barrier) in 24, and that much higher in 11. Only 10 of the lower ones were converged saddles that lead to the products, and those were at most 0.5 eV lower.", "As a test of the program alone, VASP made r²SCAN+rVV10 single points on the same structures for 1099 steps of smaller fragments without spin. Its barriers differed from our DFT code's by a mean 0.004 eV (0.6% of their mean size), and by at most 0.03."], "outcome": "The top is a saddle that was converged on DFT's forces, with a negative curvature along its mode. DFT relaxations from its two sides gave the structures before and after it. Those could stop at 0.05 eV/Å, so either may be a shelf and no true minimum.", "top_above_the_reactants_eV": {"rev-vdW-DF2": 0.09, "r²SCAN+rVV10": 0.06, "optB88-vdW": 0.05, "RPBE": 0.13, "range": "0.08 eV, of values near zero (0.04 eV without RPBE)"}, "reaction_energy_eV": {"rev-vdW-DF2": -1.53, "r²SCAN+rVV10": -1.55, "optB88-vdW": -1.51, "RPBE": -1.61, "range": "0.10 eV, 6% of their mean size (0.04 eV without RPBE)", "signs": "agree"}, "rates": {"about": "By transition-state theory, at kT/h over the highest in free energy of the top and the two sides, with no tunnelling, diffusion or count of equivalent paths. Where two fragments meet, a constant is per site, and is to be multiplied by both coverages. The adsorbate's atoms vibrate harmonically on a rigid slab, with imaginary modes and those under 50 cm⁻¹ raised to that, which understates the entropy of what is loosely bound.", "°C": [200, 300, 400], "forward": {"rev-vdW-DF2_zero_point_change_to_the_top_eV": -0.03, "rev-vdW-DF2_prefactor_over_the_top_at_300_°C_per_s": "4.0e+12", "log10_rate_constant_per_s": {"rev-vdW-DF2": [11.9, 12.0, 12.1], "r²SCAN+rVV10": [12.2, 12.3, 12.4], "optB88-vdW": [12.3, 12.4, 12.5], "RPBE": [11.4, 11.7, 11.8], "range": [0.9, 0.7, 0.7], "range_without_RPBE": [0.4, 0.4, 0.4]}}, "backward": {"rev-vdW-DF2_zero_point_change_to_the_top_eV": -0.18, "rev-vdW-DF2_prefactor_over_the_top_at_300_°C_per_s": "6.0e+12", "log10_rate_constant_per_s": {"rev-vdW-DF2": [-2.6, 0.1, 2.1], "r²SCAN+rVV10": [-2.6, 0.2, 2.1], "optB88-vdW": [-2.0, 0.6, 2.5], "RPBE": [-3.9, -1.0, 1.1], "range": [1.9, 1.6, 1.4], "range_without_RPBE": [0.6, 0.5, 0.4]}}}, "in_rev-vdW-DF2": {"apart": {"acac*": "C to 1 Ni (×2); O to 2 Ni (×2); C to 2 Ni", "HI*": "I to 2 Ni", "Hacac*": "C to 1 Ni (×2); O to 2 Ni; C to 2 Ni", "I*": "I to 3 Ni"}, "along_the_path": {"before": {"eV_against_the_top_on_the_structures_mesh": -0.02, "parting_I15–H16_Å": 1.72, "forming_O6–H16_Å": 5.09, "bonded": "C to 1 Ni (×2); O to 2 Ni (×2); C to 2 Ni; I to 3 Ni"}, "top": {"eV_against_the_top_on_the_structures_mesh": 0.0, "parting_I15–H16_Å": 1.71, "forming_O6–H16_Å": 4.39, "bonded": "C to 1 Ni (×2); O to 2 Ni (×2); C to 2 Ni; I to 2 Ni"}, "after": {"eV_against_the_top_on_the_structures_mesh": -1.45, "parting_I15–H16_Å": 3.08, "forming_O6–H16_Å": 0.98, "bonded": "C to 1 Ni (×2); C to 2 Ni; O to 2 Ni; I to 3 Ni"}}, "at_the_top": {"bonds_to_the_slab_Å": {"C5–Ni(s)": [2.0], "O6–Ni(s)": [1.96, 2.09], "C7–Ni(s)": [2.21, 2.22], "C9–Ni(s)": [2.0], "O14–Ni(s)": [1.96, 2.09], "I15–Ni(s)": [2.57, 2.89]}, "own_bonds_Å": {"C1–C5": 1.51, "C5–O6": 1.35, "C5–C7": 1.46, "C7–C9": 1.46, "C9–C10": 1.51, "C9–O14": 1.35, "I15–H16": 1.71}, "bader_charge_e": -0.93, "bader_charges_e": {"C1": 0.02, "C5": 0.53, "O6": -1.04, "C7": -0.14, "C9": 0.52, "C10": 0.02, "O14": -1.03, "I15": 0.15}, "work_function_eV": {"clean": 5.33, "with_it": 4.02}, "d_band_centre_of_the_bonded_atoms_when_clean_eV": -1.46, "moment_of_the_cell_μB": {"clean": 41.45, "with_it": 40.36}, "largest_move_of_a_slab_atom_Å": 0.22, "wavenumbers_cm-1": "40i 32 64 88 91 116 125 161 187 209 212 236 257 294 321 343 369 385 463 474 549 614 809 828 889 941 974 988 992 1102 1178 1223 1229 1338 1342 1364 1402 1405 1415 1417 1699 2906 2906 2968 2969 3014 3020 3036", "structure_Å": "C1 0.00 0.00 2.91; H2 0.03 -1.10 2.97; H3 -1.00 0.32 2.58; H4 0.18 0.42 3.92; C5 1.05 0.53 1.97; O6 0.96 1.84 1.68; C7 2.35 -0.14 1.93; H8 2.35 -1.12 2.41; C9 3.65 0.53 1.97; C10 4.70 0.00 2.91; H11 4.69 -1.10 2.96; H12 4.52 0.41 3.93; H13 5.71 0.32 2.59; O14 3.74 1.85 1.69; I15 -2.31 3.86 2.42; H16 -1.55 4.99 3.44; Ni(s) 1.12 -0.16 0.10; Ni(s) -0.13 2.04 0.05; Ni(s) 2.36 2.19 0.16; Ni(s) 3.60 -0.16 0.10; Ni(s) 4.84 2.05 0.08; Ni(s) -3.85 4.20 -0.01; Ni(s) -1.35 4.20 0.05"}}, "run_times": ["a search for a fragment's poses with the learned potential PET-MAD (78 atoms): 692 s on 16 vCPUs (AMD EPYC).", "a search for a step's saddles with the learned potential PET-MAD (80 atoms): 1,773 s on 16 vCPUs (AMD EPYC).", "rev-vdW-DF2 search for a saddle and its ends in our DFT code, with the learned potential PET-MAD choosing the steps, 2 runs (80 atoms): 403 to 2,914 s each on 16 vCPUs (AMD EPYC, Intel Xeon).", "rev-vdW-DF2 relaxation of a slab in our DFT code (64 atoms): 78 s on 16 vCPUs (AMD EPYC).", "rev-vdW-DF2 single point on a slab in our DFT code, with a search for lower electronic states, 3 runs (64 to 80 atoms): 132 to 168 s each on 16 vCPUs (AMD EPYC, Intel Xeon).", "r²SCAN+rVV10 single point on a slab in our DFT code, with a search for lower electronic states, 2 runs (64 to 80 atoms): 444 to 550 s each on 16 vCPUs (AMD EPYC, Intel Xeon).", "optB88-vdW single point on a slab in our DFT code, with a search for lower electronic states, 2 runs (64 to 80 atoms): 158 to 337 s each on 16 vCPUs (AMD EPYC, Intel Xeon).", "RPBE single point on a slab in our DFT code, with a search for lower electronic states, 2 runs (64 to 80 atoms): 200 to 316 s each on 16 vCPUs (AMD EPYC, Intel Xeon).", "searches for saddles and their ends with a learned potential, and not DFT (80 atoms): 46 s on one shared H100.", "rev-vdW-DF2 force constants of an adsorbate by finite differences in our DFT code, 3 runs (80 atoms): 1,027 to 1,656 s each on 16 vCPUs (AMD EPYC, Intel Xeon)."]}